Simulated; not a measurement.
{"formula": "Sr4Ag3Au", "space_group": "Pmm2", "property": "relaxed structure and formation energy", "method": {"name": "r²SCAN", "program": "dft", "known_error": "On alloys and other crystals with few anions or none in our tests, it missed measured formation enthalpies by 0.05 eV per atom and volumes by 1.5% on average. Its competing phases and elements may have used one too. Put on one zero, their energies agreed within 0.13 meV per atom in nine of ten, but about one magnetic run in fifty ended in another state."}, "notes": ["A learned potential took the relaxation's first steps, and DFT finished it. No distortion of lower symmetry was looked for, except any that an order of spins or orbitals brings, so the crystal may be unstable against one.", "The values with spin–orbit coupling rest on a further run, with no atom moved. All the others leave it out.", "The hull is built from a list of measured and predicted phases of these elements, in the same method. Most of those were relaxed by a learned potential and then loosely by DFT, which in a few left the potential's cell as it was.", "In our tests the cohesive energies of 22 transition metals missed by 0.4 eV per atom on average, and a compound carries its elements' errors in proportion.", "The states at the Fermi level are averaged over about 0.1 eV.", "A label such as Sr1 counts that element's sites, in the structure's order.", "The formation energy is relative to fcc Sr (ferromagnetic in r²SCAN, unlike the real metal; the moments lower that metal by about 8 meV per Sr atom), fcc Ag and fcc Au.", "Our list of phases has no other structure of this formula, so none was compared."], "values": {"formation_energy_eV_per_atom": -0.423, "energy_above_hull_meV_per_atom": 1, "cohesive_energy_eV_per_atom": 2.82, "band_gap_eV": 0.0, "states_at_fermi_level_per_eV_per_atom": 0.61, "unenhanced_sommerfeld_coefficient_mJ_per_K2_per_mol_of_atoms": 1.43, "density_g_per_cm3": 5.83, "volume_Å3_per_atom": 31.03, "magnetic_order": "none", "formation_energy_with_spin_orbit_eV_per_atom": -0.424, "band_gap_with_spin_orbit_eV": 0.0, "states_at_fermi_level_with_spin_orbit_per_eV_per_atom": 0.6, "dimensions_of_bonding": 3, "is_polar": true, "nearest_neighbours_Å": {"Ag–Ag": 2.88, "Ag–Au": 2.92, "Sr–Ag": 3.31, "Sr–Au": 3.31}, "neighbours": {"Sr1": "3 Ag (2 at 3.31 and 1 at 3.46 Å), 4 Au at 3.33 Å and 6 Sr (2 at 4.02 and 4 at 4.13 Å)", "Sr2": "2 Au at 3.31 Å, 5 Ag (4 at 3.33 and 1 at 3.53 Å) and 6 Sr (2 at 4.02 and 4 at 4.20 Å)", "Sr3": "7 Ag (2 at 3.32, 4 at 3.35 and 1 at 3.45 Å) and 6 Sr (2 at 4.13 and 4 at 4.20 Å)", "Sr4": "1 Au at 3.34 Å, 6 Ag (2 at 3.35 and 4 at 3.36 Å) and 6 Sr at 4.13 Å", "Ag1 and Ag2": "2 Ag at 2.88 Å (111° apart) and 7 Sr at 3.32 to 3.53 Å", "Ag3": "2 Au at 2.92 Å (109° apart) and 7 Sr (2 at 3.31, 4 at 3.33 and 1 at 3.45 Å)", "Au": "2 Ag at 2.92 Å (109° apart) and 7 Sr (2 at 3.31, 4 at 3.33 and 1 at 3.34 Å)"}, "lowest_mixture_of_other_formulas": [{"formula": "SrAg", "space_group": "Pnma", "share_of_atoms": 0.5, "formation_energy_eV_per_atom": -0.289, "structure_is_from": "the Materials Project"}, {"formula": "Sr2AgAu", "space_group": "Pmc2_1", "share_of_atoms": 0.5, "formation_energy_eV_per_atom": -0.56, "structure_is_from": "OQMD"}], "energy_above_that_mixture_meV_per_atom": 1}, "structure": {"cell": {"a": 4.402, "b": 4.756, "c": 11.859}, "sites": [["Sr", "1a", 0, 0, 0], ["Sr", "1b", 0, 0.5, 0.273], ["Sr", "1c", 0.5, 0, 0.4985], ["Sr", "1d", 0.5, 0.5, 0.7835], ["Ag", "1a", 0, 0, 0.7085], ["Ag", "1b", 0, 0.5, 0.5708], ["Ag", "1c", 0.5, 0, 0.208], ["Au", "1d", 0.5, 0.5, 0.0649]], "relaxed_in": "r²SCAN", "before_relaxation": {"source": "a calculated one from the Open Quantum Materials Database", "space_group": "Pmm2", "cell": {"a": 4.397, "b": 4.769, "c": 11.875}, "sites": [["Sr", "1a", 0, 0, 0], ["Sr", "1b", 0, 0.5, 0.2746], ["Sr", "1c", 0.5, 0, 0.4984], ["Sr", "1d", 0.5, 0.5, 0.7836], ["Ag", "1a", 0, 0, 0.7114], ["Ag", "1b", 0, 0.5, 0.5673], ["Ag", "1c", 0.5, 0, 0.2118], ["Au", "1d", 0.5, 0.5, 0.063]]}}, "notes_on_the_results": {"notes": ["The relaxed crystal is itself among the listed phases, one from OQMD.", "No lower state came from starting with parallel or opposed spins."]}, "run_times": {"relaxation_and_ground_state": ["The learned potential PET-MAD, first guess at the structure, which DFT may not use (8 atoms): 11 s on 4 vCPUs (Intel Xeon).", "r²SCAN single point, 11 runs (8 atoms): from 16 s (128 k-points, light settings) to 48 s (128 k-points, spin-polarised, light settings) on 4 vCPUs (AMD EPYC), summing to 6.5 min.", "r²SCAN relaxation, 2 runs (8 atoms, 4 steps): 12 s (168 k-points) and 20 s (336 k-points) on 16 vCPUs (AMD EPYC).", "r²SCAN single point with band energies (8 atoms, 192 k-points, bands at 158 k-points): 18 s on 16 vCPUs (AMD EPYC).", "r²SCAN single point with density of states (8 atoms, 108 k-points, 864-point k-mesh for the density of states): 15 s on 16 vCPUs (AMD EPYC).", "r²SCAN+SOC single point with density of states (8 atoms, 108 k-points, 864-point k-mesh for the density of states): 76 s on 16 vCPUs (AMD EPYC).", "Together these used 64 vCPU-minutes."]}}